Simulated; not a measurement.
{"formula": "BiCmI6", "space_group": "C2", "property": "magnetic ground state among collinear orders", "method": {"name": "r²SCAN+rVV10", "program": "dft", "known_error": "On compounds of Ce, Yb and the actinides in our tests, it told rightly whether a magnet has a net moment or is an antiferromagnet in 29 of 41, and gave moments to 30 of 43 that have no magnetic order."}, "notes": ["The moments are spins alone, and a site's is that within a sphere whose radius is about 0.4 of its atom's shortest bond.", "The values with spin–orbit coupling rest on a further run, with no atom moved and the spins started along c. All the others leave it out.", "Nearly all the compounds of Cm from which the hull is built are copies of like elements' compounds, so a missing competing phase is likelier than usual.", "Without spin–orbit coupling, the gap in r²SCAN+rVV10 of a compound of Pb, Bi or Po can be far wider than the real one, as it is in PbTe and Bi₂Te₃.", "With spin–orbit coupling a gap in r²SCAN+rVV10 is usually too narrow, so it needn't be nearer the real one than the gap without."], "caution": "Some of these results are doubtful; see the notes after them.", "values": {"magnetic_order": "ferromagnetic", "kind_of_order_is_decided_in_this_method": false, "net_moment_μB_per_formula_unit": 7.0, "magnetisation_T": 0.23, "site_moments_μB": {"Cm": 6.83}, "with_spin_orbit": {"sizes_of_spin_moments_μB": {"Cm": 6.67}, "net_spin_moment_μB_per_formula_unit": 6.84}, "without_it_on_the_same_k_points": {"sizes_of_spin_moments_μB": {"Cm": 6.83}, "net_spin_moment_μB_per_formula_unit": 7.0}, "list_of_orders": [{"order": "spins opposed in none of the Cm–Cm pairs at 7.43 Å and half at 7.59 Å", "energy_meV_per_magnetic_atom": -0.2}, {"order": "spins opposed in all of the Cm–Cm pairs at 7.43 Å and all at 7.59 Å", "energy_meV_per_magnetic_atom": -0.2}, {"order": "spins opposed in all of the Cm–Cm pairs at 7.43 Å and half at 7.59 Å", "energy_meV_per_magnetic_atom": -0.1}, {"order": "spins opposed in none of the Cm–Cm pairs at 7.43 Å and all at 7.59 Å", "energy_meV_per_magnetic_atom": -0.1}, {"order": "parallel spins", "energy_meV_per_magnetic_atom": 0}]}, "structure": {"cell": {"a": 7.597, "b": 13.149, "c": 7.433, "beta": 109.73}, "sites": [["Bi", "2a", 0, 0, 0], ["Cm", "2a", 0, 0.3333, 0], ["I", "4c", 0.246, 0.1669, 0.2577], ["I", "4c", 0.2482, 0.3348, 0.7461], ["I", "4c", 0.2482, 0.9984, 0.7463]], "relaxed_in": "r²SCAN+rVV10", "starting_structure": "a guess, made by putting other elements into another crystal's structure, with its cell estimated from like compounds, by learned potentials and a fit to DFT's volumes"}, "ground_state": {"method": "r²SCAN+rVV10", "program": "dft", "energy_above_hull_meV_per_atom": 9}, "notes_on_the_results": {"notes": ["By their coarse meshes of k-points, the list's energies can be several meV off.", "The magnetic order is undecided, since the lowest states are too close to rank with confidence. One of them has opposed spins and no net moment, and the values are for another. The spins lie 7.4 Å or more apart and hardly couple, so they would be paramagnetic at all but the lowest temperatures.", "No state is clearly lower than this one, of those found from six collinear starts. The list's distances and energies, per Cm, are from rougher runs with fewer k-points, on the structure relaxed from parallel spins. With the full k-points, and relaxed only where that promised a gain, the best other state lies 0.1 meV per Cm lower. That is so slight that parallel spins are shown by convention. The gap depends on the order: in r²SCAN+rVV10 and on the same k-points, another state, with opposed spins and no net moment, has a gap that is 0.11 eV wider. The list leaves out further states, from −0.1 up."]}}